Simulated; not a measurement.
{"formula": "BaSrAl4", "space_group": "F-43m", "property": "relaxed structure and formation energy", "method": {"name": "r²SCAN", "program": "dft", "known_error": "On alloys and other crystals with few anions or none in our tests, it missed measured formation enthalpies by 0.05 eV per atom and volumes by 1.5% on average. Its competing phases and elements may have used any of our builds. Put on one zero, their energies agreed within 0.13 meV per atom in nine of ten, but about one magnetic run in fifty ended in another state."}, "notes": ["A learned potential took the relaxation's first steps, and DFT finished it. No distortion of lower symmetry was looked for, except any that an order of spins or orbitals brings, so the crystal may be unstable against one.", "The hull is built from a list of measured and predicted phases of these elements, in the same method. Most of those were relaxed by a learned potential and then loosely by DFT, which in a few left the potential's cell as it was.", "The states at the Fermi level are averaged over about 0.1 eV.", "The formation energy is relative to bcc Ba, fcc Sr (ferromagnetic in r²SCAN, unlike the real metal; the moments lower that metal by about 8 meV per Sr atom) and fcc Al."], "structure": {"cell": {"a": 8.386}, "sites": [["Ba", "4a", 0, 0, 0], ["Sr", "4c", 0.25, 0.25, 0.25], ["Al", "16e", 0.625, 0.625, 0.625]], "relaxed_in": "r²SCAN", "before_relaxation": {"source": "a calculated one from the Alexandria database", "space_group": "F-43m", "cell": {"a": 8.41}, "sites": [["Ba", "4a", 0, 0, 0], ["Sr", "4c", 0.25, 0.25, 0.25], ["Al", "16e", 0.625, 0.625, 0.625]]}}, "values": {"formation_energy_eV_per_atom": -0.248, "energy_above_hull_meV_per_atom": 51, "cohesive_energy_eV_per_atom": 3.28, "band_gap_eV": 0.0, "states_at_fermi_level_per_eV_per_atom": 0.48, "unenhanced_sommerfeld_coefficient_mJ_per_K2_per_mol_of_atoms": 1.14, "density_g_per_cm3": 3.75, "volume_Å3_per_atom": 24.57, "magnetic_order": "none", "dimensions_of_bonding": 3, "is_polar": false, "nearest_neighbours_Å": {"Al–Al": 2.96, "Ba–Al": 3.48, "Sr–Al": 3.48}, "neighbours": {"Ba": "12 Al at 3.48 Å and 4 Sr at 3.63 Å", "Sr": "12 Al at 3.48 Å and 4 Ba at 3.63 Å", "Al": "6 Al (3 at 2.96 and 3 at 2.97 Å), 3 Sr at 3.48 Å and 3 Ba at 3.48 Å [icosahedron]"}, "lowest_mixture_of_other_formulas": [{"formula": "BaSr4Al9", "space_group": "R-3m", "share_of_atoms": 0.583, "formation_energy_eV_per_atom": -0.304, "structure_is_from": "OQMD"}, {"formula": "Ba21Al40", "space_group": "P31m", "share_of_atoms": 0.289, "formation_energy_eV_per_atom": -0.298, "structure_is_from": "the Materials Project"}, {"formula": "BaAl4", "space_group": "I4/mmm", "share_of_atoms": 0.128, "formation_energy_eV_per_atom": -0.28, "structure_is_from": "the Materials Project"}], "energy_above_that_mixture_meV_per_atom": 51}, "notes_on_the_results": {"notes": ["Another structure of this formula, one from Alexandria in space group Imm2, lies 39 meV per atom below the crystal. That structure has a formation energy of −0.287 eV per atom and 26.3 Å³ per atom, and is listed with 6 atoms in its primitive cell. On its own mesh of k-points, that structure's gap is zero in r²SCAN.", "No moments survive from a start with parallel spins."]}, "run_times": {"relaxation_and_ground_state": ["The learned potential PET-MAD, first guess at the structure, which DFT may not use (6 atoms): 15 s on 4 vCPUs (AMD EPYC).", "r²SCAN single point, 4 runs (6 atoms): from 5 s (4×4×4 k-mesh, spin-polarised) to 13 s (9×9×9 k-mesh) on 4 vCPUs, summing to 32 s.", "r²SCAN relaxation (6 atoms, 7×7×7 k-mesh, 4 steps): 14 s on 4 vCPUs (Intel Xeon).", "r²SCAN single point with band energies (6 atoms, 7×7×7 k-mesh, bands at 68 k-points): 12 s on 4 vCPUs (Intel Xeon).", "Together these used 4.9 vCPU-minutes."]}}